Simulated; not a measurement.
{"formula": "Co3InSnS2", "space_group": "R-3m", "property": "point defect", "of": {"defect": "interstitial H"}, "method": {"name": "HSE06 supercell at one k-point, with the atoms held where r²SCAN left them after a search in PBEsol, and corrected for its size", "program": "VASP 6.6.1, with our DFT code for the band gap and the permittivities, and pydefect 0.10.1 for the correction", "known_error": "This sort of defect wasn't checked systematically, but donors' levels deeper than 0.1 eV were 0.3 eV from measured ones on average, and anion vacancies' 0.5 eV."}, "notes": ["Charges from +1 to −1 were calculated, in a supercell of 56 atoms whose images lie 10.5 Å apart. There, at one mean-value k-point, away from Γ, VASP relaxed twelve defect structures with PBEsol, and then, with r²SCAN, the best at each charge that the defect held. A relaxation stops, often at its first step in the second functional, once it is predicted to gain under 4 meV more in the first or 8 meV in the second, and that gain is counted. One that runs out of steps may have up to 50 meV left. The size correction (after Kumagai and Oba) uses a static permittivity of 51 to 52 by axis.", "VASP then ran HSE06 on three of the defect's structures and on the perfect cell, with the atoms held. Those are the states that were stable in r²SCAN or might become so, and the hybrid hasn't tested any other charge. The valence-band top is the perfect cell's highest level, moved by r²SCAN's step from its k-point to the true top, and the gap of 0.7 eV is HSE06's by our DFT code. These values leave out spin–orbit coupling, which hardly changes the ground state's gap.", "Only its likeliest places were calculated, so a lower one may have been missed.", "The remaining notes are on the crystal's structure and ground state.", "r²SCAN puts the magnetic metals Cr, Fe and Co too low in energy beside many of their compounds, so this crystal's energy above the hull may be too high."], "caution": "Some of these results are doubtful; see the notes after them.", "values": {"stable_charges": null, "transition_levels": null}, "structure": {"cell": {"a": 5.252, "c": 13.528}, "sites": [["Co", "9d", 0.5, 0, 0.5], ["In", "3a", 0, 0, 0], ["Sn", "3b", 0, 0, 0.5], ["S", "6c", 0, 0, 0.279]], "relaxed_in": "r²SCAN", "starting_structure": "a calculated one from the Materials Project"}, "ground_state": {"method": "r²SCAN", "program": "our DFT code", "energy_above_hull_meV_per_atom": 34, "magnetic_order": "none"}, "notes_on_the_results": {"notes": ["Its levels in HSE06 aren't settled, since not every run finished soundly.", "Counting from the valence-band top, the study from r²SCAN's energies, in the same gap, has (+1/0) at 0.41 eV.", "These further numbers aren't settled. By HSE06's own states, at +1 and −1, the charge is +1 throughout the gap.", "The remaining notes are on the crystal's structure and ground state.", "In r²SCAN, a gap as narrow as this crystal's is often half the real one, or less."]}, "run_times": {"this_property": ["Our DFT code, r²SCAN single point (7 atoms, 108 k-points): 7 s on 4 vCPUs (AMD EPYC).", "Our DFT code, HSE06 single point with band energies, 2 runs (7 atoms, 5×5×5 k-mesh): 35 s (bands at 3 k-points) and 49 s (bands at 5 k-points) on 16 vCPUs (AMD EPYC).", "Our DFT code, HSE06 single point (7 atoms, 5×5×5 k-mesh): 21 s on 16 vCPUs (AMD EPYC).", "Our DFT code, r²SCAN single point with band energies (7 atoms, 6×6×6 k-mesh, bands at 4 k-points): 7 s on 4 vCPUs (AMD EPYC).", "Our DFT code, r²SCAN DFPT Γ-point phonons, permittivity and Born charges with their ground state (7 atoms, 7×7×7 k-mesh, further k-points of its own for the field's response): 45 s on 16 vCPUs (AMD EPYC).", "pydefect, finite-size charge corrections, 14 runs: 2 to 3 s each on 4 vCPUs, summing to 29 s.", "Its runs, timed or not, include those on the perfect crystal, and the semilocal search for the defect's structures."]}}